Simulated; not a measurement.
{"formula": "Ti3VIn2C2", "space_group": "P3m1", "property": "magnetic ground state among collinear orders", "method": {"name": "r²SCAN", "program": "dft", "known_error": "On metals of V to Ni other than oxides and halides in our tests, it told rightly whether a magnet has a net moment or is an antiferromagnet in 82 of 96, made strong magnets' net moments 14% too large on average, and gave moments to 13 of 22 that have no magnetic order. Its competing phases and elements may have used any of our builds. Put on one zero, their energies agreed within 0.13 meV per atom in nine of ten, but about one magnetic run in fifty ended in another state."}, "notes": ["The moments are spins alone, and a site's is that within a sphere whose radius is about 0.4 of its atom's shortest bond.", "Plain r²SCAN's moments in the antiferromagnetic metals that we tested were about right where the measured ones are large, but 1 to 2 μB too high where those are about 2 μB or less. Plain r²SCAN also gives moments, small or large, to many metals that have no magnetic order."], "caution": "Some of these results are doubtful; see the notes after them.", "values": {"magnetic_order": "antiferromagnetic", "kind_of_order_is_decided_in_this_method": true, "net_moment_μB_per_formula_unit": 0.0, "site_moments_μB": {"V": [0.58, -0.58, 0.13, -0.13]}, "list_of_orders": [{"order": "spins opposed in 1/3 of the V–V pairs at 3.11 Å, 2/3 at 5.38 Å and none at 13.94 Å", "energy_meV_per_magnetic_atom": -4.8}, {"order": "spins opposed in none of the V–V pairs at 3.11 Å, none at 5.38 Å and all at 13.94 Å", "energy_meV_per_magnetic_atom": -0.3}, {"order": "parallel spins", "energy_meV_per_magnetic_atom": 0}, {"order": "no moments", "energy_meV_per_magnetic_atom": 15.9}]}, "structure": {"cell": {"a": 3.107, "c": 13.953}, "sites": [["Ti", "1a", 0, 0, 0], ["Ti", "1a", 0, 0, 0.3481], ["Ti", "1b", "1/3", "2/3", 0.5082], ["V", "1b", "1/3", "2/3", 0.8485], ["In", "1a", 0, 0, 0.682], ["In", "1b", "1/3", "2/3", 0.1742], ["C", "1c", "2/3", "1/3", 0.4279], ["C", "1c", "2/3", "1/3", 0.9207]], "relaxed_in": "r²SCAN", "starting_structure": "a calculated one from the Open Quantum Materials Database"}, "ground_state": {"method": "r²SCAN", "program": "dft", "energy_above_hull_meV_per_atom": 2}, "notes_on_the_results": {"notes": ["By their coarse meshes of k-points, the list's energies can be several meV off.", "Spins are parallel out to 3.11 Å, and opposed in all of the V–V pairs at 5.38 Å and in 2/3 at 6.21 Å. The spins form alternating (100) layers, 5.4 Å apart.", "This is the lowest state found from seven collinear starts. The list's distances and energies, per magnetic atom, are from rougher runs with fewer k-points, on the structure relaxed from parallel spins. The order that ends lowest has none at 3.11 Å, all at 5.38 Å and none at 13.94 Å opposed. With the two compared states relaxed and with the full k-points, this state lies 6.2 meV per magnetic atom below parallel spins. The atoms that count as magnetic here are half of the V."]}}